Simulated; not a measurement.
{"formula": "PbHfO3", "space_group": "Pbam", "property": "the elastic constants, and the bulk, shear and Young's moduli", "method": {"name": "small strains, starting from the crystal as relaxed in vdW-DF3-opt2", "program": "VASP 6.6.1", "run_in": "vdW-DF3-opt2", "as_run": ["VASP strained the relaxed crystal, in vdW-DF3-opt2."], "in_general": "The cell is strained slightly along each independent direction, its atoms are relaxed, and the elastic constants are read from the stresses, in the ground state's own method and magnetic order. The moduli are Hill's means for a dense polycrystal at 0 K. They say how a perfect crystal gives at first, and nothing of when it yields or breaks. Our DFT code, VASP or ABINIT gives the forces and stresses, and our own scripts fit the constants to them. Outside our DFT code they also relax the atoms, and they correct VASP's stress for its cutoff."}, "notes": ["VASP strained the relaxed crystal, in vdW-DF3-opt2."], "values": {"bulk_modulus_in_GPa": 137, "shear_modulus_in_GPa": 77, "Young's_modulus_in_GPa": 195}, "structure": {"cell": {"a": 5.852, "b": 11.744, "c": 8.194}, "sites": [["Pb", "4g", 0.216, 0.1285, 0], ["Pb", "4h", 0.2118, 0.1228, 0.5], ["Hf", "8i", 0.2444, 0.3754, 0.2503], ["O", "4e", 0, 0, 0.2945], ["O", "4f", 0, 0.5, 0.2725], ["O", "4g", 0.208, 0.9053, 0], ["O", "4h", 0.2312, 0.8438, 0.5], ["O", "8i", 0.0256, 0.2403, 0.2188]], "relaxed_in": "vdW-DF3-opt2", "starting_structure": "a measured one from the Crystallography Open Database"}, "notes_on_the_results": {"notes": ["Elastic constants in GPa (atoms relaxed under strains of about 1%, x along a and y in the plane of a and b): C₁₁ = 214, C₁₂ = 95.5, C₁₃ = 62.4, C₂₂ = 269, C₂₃ = 92.7, C₃₃ = 261, C₄₄ = 73.1, C₅₅ = 66.7, C₆₆ = 85.3.", "A polycrystal, by Hill's mean: bulk modulus 137 GPa, shear modulus 77.2 GPa, Young's modulus 195 GPa, Poisson's ratio 0.26."]}, "run_times": {"this_calculation": ["The learned potential PET-OMat, finite-difference Hessian to precondition DFT's relaxation, 7 runs (40 atoms): 13 to 15 s each on 4 vCPUs, summing to 98 s.", "VASP, vdW-DF3-opt2 relaxation in a fixed cell for the elastic constants, 7 runs (40 atoms, 36 k-points): from 12 min (2 steps) to 36 min (7 steps) on 32 vCPUs, summing to 2.3 h.", "Together these used 74 vCPU-hours."]}}